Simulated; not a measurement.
{"formula": "Ca2MgI6", "space_group": "P-31m", "property": "relaxed structure and formation energy", "method": {"name": "r²SCAN+rVV10", "program": "our DFT code", "known_error": "On layered crystals in our tests, it missed measured formation enthalpies by 0.08 eV per atom and volumes by 1.9% on average. Its competing phases and elements may have used any of our builds. Put on one zero, their energies agreed within 0.13 meV per atom in nine of ten, but about one magnetic run in fifty ended in another state."}, "notes": ["A learned potential took the relaxation's first steps, and DFT finished it. No distortion of lower symmetry was looked for, except any that an order of spins or orbitals brings, so the crystal may be unstable against one.", "The values with spin–orbit coupling rest on a further run, with no atom moved. All the others leave it out. In our tests on six compounds, our DFT code and VASP differed by 0.01 eV per atom on average in the coupling's effect on the formation energy.", "The hull is built from a list of measured and predicted phases of these elements, in the same method. Most of those were relaxed by a learned potential and then loosely by DFT, which in a few left the potential's cell as it was.", "The formation energy is relative to fcc Ca, hcp Mg and solid I₂.", "Our list of phases has no other structure of this formula, so none was compared.", "The gap of a halide in r²SCAN+rVV10 is typically 25 to 35% too narrow, by our tests.", "With spin–orbit coupling a gap in r²SCAN+rVV10 is usually too narrow, so it needn't be nearer the real one than the gap without."], "values": {"formation_energy_eV_per_atom": -1.63, "energy_above_hull_meV_per_atom": 10, "cohesive_energy_eV_per_atom": 3.29, "band_gap_eV": 3.83, "gap_is_direct": false, "least_direct_gap_eV": 3.97, "density_g_per_cm3": 4.16, "volume_Å3_per_atom": 38.41, "magnetic_order": "none", "formation_energy_with_spin_orbit_eV_per_atom": -1.611, "band_gap_with_spin_orbit_eV": 3.54, "least_direct_gap_with_spin_orbit_eV": 3.68, "dimensions_of_bonding": 2, "is_polar": false, "nearest_neighbours_Å": {"Mg–I": 2.96, "Ca–I": 3.12}, "neighbours": {"Ca": "6 I at 3.12 Å [CaI₆ octahedron, angles 85 to 92°]", "Mg": "6 I at 2.96 Å [MgI₆ octahedron]", "I": "1 Mg at 2.96 Å and 2 Ca at 3.12 Å"}, "lowest_mixture_of_other_formulas": [{"formula": "CaI2", "space_group": "P-3m1", "share_of_atoms": 0.667, "formation_energy_eV_per_atom": -1.849, "structure_is_from": "the Materials Project"}, {"formula": "MgI2", "space_group": "P-3m1", "share_of_atoms": 0.333, "formation_energy_eV_per_atom": -1.223, "structure_is_from": "the Materials Project"}], "energy_above_that_mixture_meV_per_atom": 10}, "structure": {"cell": {"a": 7.57, "c": 6.966}, "sites": [["Ca", "2c", "1/3", "2/3", 0], ["Mg", "1a", 0, 0, 0], ["I", "6k", 0.3162, 0, 0.2487]], "relaxed_in": "r²SCAN+rVV10", "before_relaxation": {"source": "a calculated one from the Alexandria database", "space_group": "P-31m", "cell": {"a": 7.674, "c": 7.773}, "sites": [["Ca", "2c", "1/3", "2/3", 0], ["Mg", "1a", 0, 0, 0], ["I", "6k", 0.3151, 0, 0.2234]]}}, "notes_on_the_results": {"notes": ["Through its 6 I, Ca shares edges with 3 Ca and 3 Mg. Through its 6 I, Mg shares edges with 6 Ca.", "The strongest bonds, judged by their lengths, form layers, and the shortest contact between those is I–I at 4.24 Å.", "No moments survive from a start with parallel spins.", "The band gap is indirect, from Γ to a point near k = (0.67, −0.33, 0.27). The least direct gap lies at Γ. Here k is in the reciprocal axes of the conventional cell."]}, "run_times": {"relaxation_and_ground_state": ["The learned potential PET-MAD, first guess at the structure, which DFT may not use (9 atoms): 11 s on 4 vCPUs (AMD EPYC).", "Our DFT code, r²SCAN+rVV10 single point, 2 runs (9 atoms): 9 s (3×3×3 k-mesh) and 17 s (36 k-points, spin-polarised) on 4 vCPUs (Intel Xeon).", "Our DFT code, r²SCAN+rVV10 relaxation (9 atoms, 36 k-points, 6 steps): 22 s on 4 vCPUs (Intel Xeon).", "Our DFT code, r²SCAN+rVV10 relaxation (9 atoms, 150 k-points, 2 steps): 11 s on 16 vCPUs (Intel Xeon).", "Our DFT code, r²SCAN+rVV10 single point with band energies, 3 runs (9 atoms, 36 k-points): from 18 s (bands at 6 k-points) to 23 s (bands at 15 k-points) on 4 vCPUs (Intel Xeon), summing to 61 s.", "Our DFT code, r²SCAN+rVV10+SOC single point with band energies, 2 runs (9 atoms, 3×3×3 k-mesh): 8 s (with a search for the band edges over many further k-points) and 11 s (bands at 9 k-points) on 16 vCPUs.", "Together these used 16 vCPU-minutes."]}}